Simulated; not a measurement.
{"formula": "CsRb2Np3S8", "space_group": "R3m", "property": "orbital make-up of the electronic states", "method": {"name": "r²SCAN+rVV10, with Löwdin's projections of the states", "program": "our DFT code", "known_error": "In our tests on 61 crystals, our DFT code and VASP agreed within 0.05 eV on a centre and 1 point on a share nine times in ten, but another choice of orbitals often changes a share by 10 to 60% of itself, and typically moves a centre by 0.1 eV, or by 0.3 for an early metal's d and 0.7 for a metal's p."}, "notes": ["Our DFT code projects the states on free atoms' orbitals, made orthogonal by Löwdin's method, and our own script averages over energy, so counts and shares are approximate.", "A shell's centre is the mean energy of the middle 80% of its filled states, over all its element's atoms, and its marks are the means around their 10% and 90% points. Its count includes its share of the bonds, so a formally empty shell has one too.", "Energies are from the valence-band top, and states are counted down to −12 eV, or −17 for Cs 5p, Rb 4p, Np 6d and S 3p. A shell may have gaps between its marks, so its centre is a mean and needn't be a level. Weight in a distant band can pull a mark far out, and the centre too.", "In reality the 5f states of Np are much changed by spin–orbit coupling and by correlation, which are left out, so their figures are only a rough guide.", "The shares of the highest filled and the lowest empty state are means over any states that are degenerate with them. Those within 0.3 eV can differ, since a flatter band nearby can outweigh that state.", "The rest of the states lies in shells that aren't named, such as most elements' outer s, or in no orbital, as between the atoms. Most metals' empty p shells aren't projected on, so their neighbours' counts and shares take in part of that weight.", "The empty d shell of Cs isn't projected on, so the other atoms' shares take in part of that weight.", "The d shell of Np is wide enough to take in part of the neighbours' states, so its weight in the filled states can be too high.", "These states are calculated without spin–orbit coupling, which would split Cs 5p and Rb 4p.", "The remaining notes are on the crystal's structure and ground state.", "A partly filled 5f shell has several states in r²SCAN, and a calculation can end in one that is up to 0.1 eV per atom above the lowest, with another gap and another ranking of the magnetic orders.", "The ground state's moments on neptunium are the spins alone, without the orbital moments that spin–orbit coupling brings. The real moments on neptunium, and their order, may be quite different, or they may vanish.", "r²SCAN puts the filled 5f levels of neptunium too high and the empty ones too low, so the real gap may be much wider than r²SCAN's.", "r²SCAN+rVV10 can choose the wrong magnetic order, or give one to a crystal that really has none."], "caution": "The crystal's structure or ground state is in some doubt; see the notes after the results.", "values": {"filled_shells": {"Cs 5p": {"electrons_per_atom": 6.0, "centre_eV": -8.12, "lower_mark_eV": -8.2, "upper_mark_eV": -7.9}, "Rb 4p": {"electrons_per_atom": 6.0, "centre_eV": -10.62, "lower_mark_eV": -11.3, "upper_mark_eV": -10.2}, "Np 6d": {"electrons_per_atom": 2.3, "centre_eV": null, "lower_mark_eV": null, "upper_mark_eV": -1.6}, "Np 5f": {"electrons_per_atom": 3.9, "centre_eV": -0.92, "lower_mark_eV": -2.0, "upper_mark_eV": -0.2}, "S 3p": {"electrons_per_atom": 4.6, "centre_eV": -1.97, "lower_mark_eV": -3.2, "upper_mark_eV": -0.8}}, "shares_within_0.3_eV_of_the_valence_band_top_percent": {"Np 5f": 66, "S 3p": 31, "Np 6d": 1, "the rest": 2}, "shares_within_0.3_eV_of_the_conduction_band_bottom_percent": {"Np 5f": 71, "S 3p": 23, "Np 6d": 2, "the rest": 3}, "shares_of_the_highest_filled_state_percent": {"Np 5f": 66, "S 3p": 31, "Np 6d": 1, "the rest": 2}, "shares_of_the_lowest_empty_state_percent": {"Np 5f": 70, "S 3p": 19, "Np 6d": 6, "the rest": 4}, "other_spins_edge_below_the_valence_band_top_eV": 0.12, "other_spins_edge_above_the_conduction_band_bottom_eV": 0.05, "top_and_bottom_have_opposite_spins": false}, "structure": {"cell": {"a": 8.191, "c": 23.92}, "sites": [["Cs", "3a", 0, 0, 0], ["Rb", "3a", 0, 0, 0.2718], ["Rb", "3a", 0, 0, 0.638], ["Np", "9b", 0.1662, 0.8338, 0.4712], ["S", "3a", 0, 0, 0.4106], ["S", "3a", 0, 0, 0.8623], ["S", "9b", 0.1481, 0.8519, 0.7468], ["S", "9b", 0.1842, 0.8158, 0.1965]], "relaxed_in": "r²SCAN+rVV10", "starting_structure": "a calculated one from the Alexandria database"}, "ground_state": {"method": "r²SCAN+rVV10", "program": "our DFT code", "energy_above_hull_meV_per_atom": 108, "magnetic_order": "ferrimagnetic"}, "notes_on_the_results": {"notes": ["Part of Np 6d lies far down, among the s bands, which pull its lower mark down to −11.9 eV, and can pull its centre too, which comes out at −4.10 eV, so neither is given as a value.", "The highest energy at which Cs 5p holds most of the states is −7.95 eV, and the next band begins 4.20 eV above that. The highest energy at which Rb 4p holds most of the states is −10.10 eV, and the next band begins 1.90 eV above that.", "The remaining notes are on the crystal's structure and ground state.", "In its magnetic order, a distortion shifts atoms by up to 0.08 Å, which is averaged out in the structure that is given."]}, "run_times": {"this_property": ["Our DFT code, r²SCAN+rVV10 single point with density of states, with its SCF unconverged (28 atoms, 48 k-points, 210-point k-mesh for the density of states, spin-polarised): 23 min on 16 vCPUs (Intel Xeon).", "Our DFT code, r²SCAN+rVV10 single point with density of states (28 atoms, 48 k-points, 210-point k-mesh for the density of states, spin-polarised): 29 min on 32 vCPUs (Intel Xeon).", "Together these used 22 vCPU-hours."]}}